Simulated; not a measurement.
{"formula": "SrAl2S4", "space_group": "Fddd", "property": "lattice thermal conductivity", "of": {"temperature_K": 600}, "method": {"name": "the phonons' Boltzmann equation with three-phonon, four-phonon and isotope scattering, and wave-like tunnelling between branches, on forces from r²SCAN", "program": "The DFT code, phono3py 4.13 and FourPhonon 1.3, with our own scripts for the force constants", "known_error": "In our test of r²SCAN near 300 K on 44 crystals that are bonded in three dimensions, it lay typically 13% above single crystals' measured values and 50% above polycrystals', and one in ten was off by a factor of 2."}, "notes": ["The crystal is taken as perfectly ordered, and any mixing of its elements on one kind of site, as in a solid solution, would usually lower the conductivity, and greatly if their masses differ widely.", "The conductivity is a mean over directions, for the perfect lattice as it is at 0 K, whether or not that survives to this temperature.", "The force constants were fitted to the forces in 36 randomly displaced supercells, with Born charges found by perturbation theory with r²SCAN.", "The strongest bonds set the cubic forces' share, which says little of a loosely held atom.", "The carriers' medians are weighted by the heat that each mode carries, and that of the free path needn't be the product of the other two. These medians follow whichever modes still carry the heat, so more scattering can raise them.", "The carriers' speed along a direction is only its part that way, and the figures that name no direction are of the mean.", "Branches are counted from the lowest at each wavevector.", "The phonons' mesh has 180 wavevectors, and a listed mode's share of the heat is that of all its equivalent wavevectors together. The modes nearest Γ also stand for the longer waves that the mesh misses, so their shares, and those of the lowest frequencies, depend on the mesh.", "Tunnelling between branches is in the conductivity, and is left out of the shares of the heat and of the medians.", "An element's sites are numbered in the order in which the structure lists them.", "Wavevectors q are in the reciprocal axes of the conventional cell.", "The remaining notes are on the crystal's structure and ground state.", "The gap in r²SCAN is typically 20 to 30% too narrow, by our tests."], "values": {"conductivity_W_per_m_K": 1.7, "conductivity_by_axis_W_per_m_K": {"a": 2.2, "b": 1.8, "c": 1.0}, "isotopically_pure_conductivity_W_per_m_K": 1.7, "conductivity_in_100_nm_grains_W_per_m_K": 1.3, "conductivity_by_axis_within_one_100_nm_grain_W_per_m_K": {"a": 1.7, "b": 1.5, "c": 0.76}, "frequency_below_which_heat_is_carried_in_100_nm_grains_cm-1": {"50%": 50, "90%": 235}, "percent_of_heat_by_the_lowest_three_branches_in_100_nm_grains": 56, "lattice_thermal_diffusivity_mm2_per_s": 0.99, "isochoric_heat_capacity_MJ_per_m3_K": 1.69, "heat_carriers": {"median_free_path_nm": 24, "median_speed_km_per_s": 2.8, "median_lifetime_ps": 7.7, "percent_of_heat_capacity_that_carries_half_the_heat": 0.41}, "heat_carriers_along_the_best_direction": {"median_speed_km_per_s": 2.2, "median_lifetime_ps": 7.7, "percent_of_heat_capacity_that_carries_half_the_heat": 0.23}, "heat_carriers_along_the_worst_direction": {"median_speed_km_per_s": 2.1, "median_lifetime_ps": 9.3, "percent_of_heat_capacity_that_carries_half_the_heat": 0.16}, "frequency_below_which_heat_is_carried_cm-1": {"50%": 41, "90%": 189}, "percent_of_heat_by_frequency_cm-1": {"0 to 50": 63, "50 to 100": 19, "100 to 150": 4, "150 to 200": 5, "200 to 250": 3, "250 to 300": 0, "300 to 350": 2, "over 350": 4}, "percent_of_heat_by_branch": {"1": 18, "2": 26, "3": 23, "4": 4, "5": 2, "6": 2, "7 to 168": 25}, "modes_that_carry_the_most_heat": [{"branch": 3, "at": "q = (1/5, 0, 0)", "equivalent_wavevectors": 2, "frequency_cm-1": 34, "speed_km_per_s": 6.0, "lifetime_ps": 28, "percent_of_heat": 5.2}, {"branch": 2, "at": "q = (1/5, 1/3, 0)", "equivalent_wavevectors": 4, "frequency_cm-1": 28, "speed_km_per_s": 3.5, "lifetime_ps": 26, "percent_of_heat": 2.9}, {"branch": 2, "at": "q = (1/5, 1/3, 1/3)", "equivalent_wavevectors": 8, "frequency_cm-1": 31, "speed_km_per_s": 3.3, "lifetime_ps": 17, "percent_of_heat": 2.8}, {"branch": 2, "at": "q = (1/5, 0, 1/3)", "equivalent_wavevectors": 4, "frequency_cm-1": 23, "speed_km_per_s": 3.0, "lifetime_ps": 36, "percent_of_heat": 2.8}, {"branch": 3, "at": "q = (1/5, 0, 1/3)", "equivalent_wavevectors": 4, "frequency_cm-1": 40, "speed_km_per_s": 5.3, "lifetime_ps": 11, "percent_of_heat": 2.7}, {"branch": 3, "at": "q = (0, 1/3, 0)", "equivalent_wavevectors": 2, "frequency_cm-1": 31, "speed_km_per_s": 5.7, "lifetime_ps": 16, "percent_of_heat": 2.6}, {"branch": 3, "at": "q = (0, 0, 1/3)", "equivalent_wavevectors": 2, "frequency_cm-1": 24, "speed_km_per_s": 4.6, "lifetime_ps": 23, "percent_of_heat": 2.4}, {"branch": 3, "at": "q = (1/5, 1/3, 1/3)", "equivalent_wavevectors": 8, "frequency_cm-1": 49, "speed_km_per_s": 5.0, "lifetime_ps": 5.4, "percent_of_heat": 2.1}], "heat_capacity_weighted_anharmonic_linewidth_percent_of_frequency": 3.1, "cubic_forces_at_classical_thermal_displacements_percent_of_harmonic": 23, "four_phonon_percent_of_heat_carrying_phonons_scattering": 10, "tunnelling_percent_of_conductivity": 27}, "structure": {"origin_choice": 2, "cell": {"a": 12.174, "b": 20.55, "c": 21.04}, "sites": [["Sr", "8a", 0.125, 0.125, 0.125], ["Sr", "8b", 0.125, 0.125, 0.625], ["Sr", "16g", 0.125, 0.125, 0.3736], ["Al", "32h", 0.084, 0.303, 0.2499], ["Al", "32h", 0.1219, 0.2627, 0.7504], ["S", "32h", 0.0007, 0, 0.9189], ["S", "32h", 0.0009, 0.2503, 0.6693], ["S", "32h", 0.0097, 0.3459, 0.4992], ["S", "32h", 0.014, 0.0747, 0.7507]], "relaxed_in": "r²SCAN", "starting_structure": "a calculated one from the Materials Project"}, "ground_state": {"method": "r²SCAN", "program": "dft", "energy_above_hull_meV_per_atom": 0, "magnetic_order": "none"}, "notes_on_the_results": {"notes": ["The conductivity would be 9% higher without four-phonon scattering, and 3% higher in the relaxation-time approximation.", "Our own correction for the longest sound waves, which phono3py's mesh samples poorly, gives 12% of the conductivity.", "The grains' walls are taken to scatter every phonon. The conductivity in grains includes 0.45 W/(m K) of tunnelling, which was calculated again with the walls' scattering added to the modes' widths. The values by axis within one grain include tunnelling.", "Tunnelling isn't calculated again for the mean values without four-phonon scattering and with one isotope of each element, but is held at 0.45 W/(m K).", "By the fitted force constants, the lowest optical mode at Γ is 70 cm⁻¹, with 83% of its kinetic energy on Sr (44% on Sr3 and 24% on Sr2) and 16% on S; and the lowest mode of the waves that double the cell, at the zone-boundary point q = (0, 0, 1), is 41 cm⁻¹, moving the atoms mostly along b, with 45% of its kinetic energy on S (12% on S3 and 11% on S4), 36% on Sr (18% on Sr3) and 19% on Al (10% on Al1). A mode can be low because its atoms are heavy, so these shares needn't show which atom is held most loosely.", "A separate calculation of its harmonic spectrum, by frozen waves, found no imaginary mode at its own wavevectors."]}, "run_times": {"this_property": ["Drawing of randomly displaced supercells: 7 s on 4 vCPUs (AMD EPYC).", "r²SCAN single point, 40 runs: from 25 s (168 atoms, 2 k-points) to 2.7 min (280 atoms, 4 k-points) on 16 vCPUs, summing to 39 min.", "r²SCAN DFPT permittivity and Born charges with their ground state (56 atoms, 2×2×2 k-mesh, further k-points of its own for the field's response): 71 s on 16 vCPUs (AMD EPYC).", "phono3py and FourPhonon, phonon Boltzmann transport with three-phonon scattering and randomly sampled four-phonon processes, after a fit of force constants to given forces (56 atoms, 180 three-phonon q-points): 39 min on 16 vCPUs (Intel Xeon).", "Together these used 21 vCPU-hours."]}}